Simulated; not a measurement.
{"formula": "ScTiSbO6", "space_group": "P-31c", "property": "point defect", "of": {"defect": "Pm on Sc's site"}, "method": {"name": "r²SCAN supercell at one k-point, searched from several starting structures in PBEsol, corrected for its size, and set against HSE06's band edges, with the 4f electrons of Pm held in the core, as many as Pm³⁺ has", "program": "VASP 6.6.1, with our DFT code for the band edges and the permittivity, and pydefect 0.10.1 for the correction", "known_error": "This sort of defect wasn't checked systematically, but donors' levels deeper than 0.1 eV were 0.4 eV from measured ones on average, and anion vacancies' 0.6 eV; any level at which the 4f shell of Pm gains or loses an electron is missing, and so is any charge that needs one; formation energies were 0.5 eV off for Schottky and Frenkel pairs, nearly all in halides, and a like calculation of neutral oxygen vacancies was 0.8 eV off."}, "notes": ["Charges from +2 to −2 were calculated, in a supercell of 72 atoms whose images lie 10.2 Å apart. There, at one mean-value k-point, away from Γ, VASP relaxed 17 defect structures with PBEsol, and then, with r²SCAN, the best at each charge that the defect held. A relaxation stops, often at its first step in the second functional, once it is predicted to gain under 4 meV more in the first or 8 meV in the second, and that gain is counted. One that runs out of steps may have up to 50 meV left. The size correction (after Kumagai and Oba) uses a static permittivity of 27 to 28 by axis.", "The 4f electrons of Pm are held in the core, so any band edge, level or trapping that they would bring is left out.", "An electron that might trap itself beside it wasn't sought. Only the nearest neighbours are listed, so longer bonds may be left out. In such a compound of Ti, HSE06's gap may be too wide as well as too narrow, and the levels' depths err with it. The edges' error also passes into the formation energies of charged states, and of those with a shallow or localised carrier.", "The remaining notes are on the crystal's structure and ground state.", "In a wide-gap oxide of Ti, V, Nb, Ta, Mo or W, the gap in r²SCAN is typically 0 to 15% below the measured edge of absorption, by our tests."], "caution": "Some of these results are doubtful; see the notes after them.", "structure": {"cell": {"a": 5.103, "c": 9.12}, "sites": [["Sc", "2b", 0, 0, 0], ["Ti", "2c", "1/3", "2/3", 0.25], ["Sb", "2d", "2/3", "1/3", 0.25], ["O", "12i", 0.0025, 0.3497, 0.1334]], "relaxed_in": "r²SCAN", "starting_structure": "a calculated one from the Alexandria database"}, "values": {"host_band_gap_eV": 4.44, "stable_charges": [0], "transition_levels": [], "formation_energy_with_fermi_level_at_valence_band_top_eV": {"0": 0.25}, "formation_energy_with_fermi_level_in_mid_gap_eV": 0.25, "growth_for_these_energies": {"favours_the_defect": "most", "chemical_potentials_from_elements_at_0_K_eV": {"Pm": -8.1, "Sc": -7.99}, "in_equilibrium_with": ["the phases into which the crystal would decompose, in its place", "solid ScSbO₄ from OQMD", "solid PmSbO₄ (structure by analogy)"]}}, "ground_state": {"method": "r²SCAN", "program": "our DFT code", "energy_above_hull_meV_per_atom": 58, "magnetic_order": "none"}, "notes_on_the_results": {"notes": ["Aligned by the mean electrostatic potential, HSE06's valence-band top lies 0.73 eV below r²SCAN's, and its conduction-band bottom 0.53 eV above r²SCAN's, whose gap is 3.17 eV with the supercell's settings. These values leave out spin–orbit coupling, which hardly changes the ground state's gap. Unless it is said below, a deep level stays put while those edges move, so its depth changes by that edge's shift.", "At a charge of 0, it has 6 O at 2.30 Å, where Sc had 6 O at 2.15 Å. At a charge of +1 the defect has the localised hole. 65% of its orbital is on one O, with 19% in all on two more O nearby. The first O's bond to Ti, of 1.93 Å, lengthens by 0.16 Å, its bond to Sb, of 1.95 Å, lengthens by 0.07 Å, and its bond to Pm, of 2.30 Å, lengthens by 0.09 Å.", "At a charge of +2 it or the atoms near it can rearrange, but the best such structure that was found misses being stable by 0.08 eV where it comes nearest: it has 6 O at 2.24 to 2.39 Å, where Sc had 6 O at 2.15 Å, and one O atom has moved 1.3 Å off its site, and two O have formed a bond of 1.48 Å.", "These energies put the crystal 58 meV per atom above its competing phases of other formulas, so it is taken as level with them, which narrows the chemical potentials' range or fixes them.", "The following capture's numbers are only for information, and aren't settled, since the energy of one of its two charges isn't. At a charge of +1 the defect can capture an electron from the conduction-band bottom, which frees 3.93 eV. The atoms then move, by 2.7 amu^½ Å in mass-weighted distance, and give 1.01 eV to phonons, so the emission peaks at 2.92 eV. Of that relaxation, 0.29 eV is the correction for the cell's size, mostly for the ions' polarisation beyond it. The motion and its forces are only those within the cell. By the forces that set off that motion, the phonons' mean energy is 57 meV, and so the Huang–Rhys factor is 18. That makes the band 0.57 eV wide at half its height in the cold, and 0.63 eV at 300 K. The two states' parabolas cross 2.1 eV up, which is the classical barrier to capture without light. Any error in HSE06's gap passes into these energies.", "A hole traps itself beside it by 0.51 eV, and in the perfect crystal by 0.67 eV, so the defect hardly binds it, and the energy and levels at a charge of +1 aren't counted.", "These numbers aren't settled, and are only for information. With the Fermi level at the valence-band top, the formation energy came out at −0.18 eV at a charge of +2 and −0.26 eV at +1. A localised carrier's energy is from an orbital of the distorted cell without it, and moves with its band edge from r²SCAN to HSE06. Counted from the valence-band top, the runs put the level (+1/0) at 0.51 eV.", "O₂ is taken as no richer than at 1000 K and 1 bar, and all else is at 0 K. No growth is in equilibrium with so unstable a crystal. Its own atoms' chemical potentials are on average 0.06 eV higher than those that are used, and one element's may be many times that, which would shift the formation energies, but not the levels."]}, "run_times": {"this_property": ["Our DFT code, r²SCAN single point (18 atoms, 48 k-points): 11 s on 4 vCPUs (Intel Xeon).", "Our DFT code, HSE06 single point with band energies (18 atoms, 32 k-points, bands at 1 k-point): 31 s on 16 vCPUs (Intel Xeon).", "Our DFT code, r²SCAN single point with band energies (18 atoms, 144 k-points, bands at 4 k-points): 23 s on 4 vCPUs (Intel Xeon).", "Our DFT code, r²SCAN DFPT Γ-point phonons, permittivity and Born charges with their ground state (18 atoms, 48 k-points, further k-points of its own for the field's response): 26 s on 16 vCPUs (AMD EPYC).", "pydefect, finite-size charge corrections, 18 runs: 2 to 4 s each on 4 vCPUs (AMD EPYC), summing to 38 s.", "Its runs, timed or not, include those on the perfect crystal, and any on an element, but not those behind its hull of competing phases."]}}